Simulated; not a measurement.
{"formula": "V5Ru2Ir", "space_group": "I4/mmm", "property": "orbital make-up of the electronic states", "method": {"name": "r²SCAN, with Löwdin's projections of the states", "program": "our DFT code", "known_error": "In our tests on 61 crystals, our DFT code and VASP agreed within 0.05 eV on a centre and 1 point on a share nine times in ten, but another choice of orbitals often changes a share by 10 to 60% of itself, and typically moves a centre by 0.1 eV, or by 0.3 for an early metal's d and 0.7 for a metal's p."}, "notes": ["Our DFT code projects the states on free atoms' orbitals, made orthogonal by Löwdin's method, and our own script averages over energy, so counts and shares are approximate.", "A shell's centre is the mean energy of the middle 80% of its filled states, over all its element's atoms, and its marks are the means around their 10% and 90% points. Its count includes its share of the bonds, so a formally empty shell has one too.", "Energies are from the Fermi level, and states are counted down to −12 eV, or −17 for V 3d. A shell may have gaps between its marks, so its centre is a mean and needn't be a level. Weight in a distant band can pull a mark far out, and the centre too.", "Densities of states are of both spins, and are converged to about 5%, except beside narrow peaks and in dips. Those at the Fermi level are averaged over about 0.1 eV, so beside a steep edge they take in its tail.", "The rest of the states lies in shells that aren't named, such as most elements' outer s, or in no orbital, as between the atoms. Most metals' empty p shells aren't projected on, so their neighbours' counts and shares take in part of that weight.", "These states are calculated without spin–orbit coupling, which would split Ir 5d.", "The remaining notes are on the crystal's structure and ground state.", "r²SCAN can give a metal moments that are too large, or that the real one lacks, and can choose the wrong order."], "values": {"filled_shells": {"V 3d": {"electrons_per_atom": 3.9, "centre_eV": -2.35, "lower_mark_eV": -4.9, "upper_mark_eV": -0.5}, "Ru 4d": {"electrons_per_atom": 7.3, "centre_eV": -3.54, "lower_mark_eV": -5.2, "upper_mark_eV": -1.7}, "Ir 5d": {"electrons_per_atom": 7.8, "centre_eV": -4.47, "lower_mark_eV": -5.5, "upper_mark_eV": -2.5}}, "states_at_the_fermi_level_per_eV_per_atom": 0.89, "mean_states_per_eV_per_atom_in_ranges_from_the_fermi_level": {"−1.5 to 0 eV": 0.8, "−0.3 to 0 eV": 0.73, "0 to 0.3 eV": 1.01, "0 to 1.5 eV": 1.56}, "shares_at_the_fermi_level_percent": {"V 3d": 73, "Ru 4d": 14, "Ir 5d": 6, "the rest": 7}, "states_at_the_fermi_level_per_eV_per_atom_of_its_element": {"V 3d": 1.05, "Ru 4d": 0.49, "Ir 5d": 0.43}}, "structure": {"cell": {"a": 4.229, "c": 11.982}, "sites": [["V", "2a", 0, 0, 0], ["V", "8g", 0, 0.5, 0.1243], ["Ru", "4e", 0, 0, 0.2511], ["Ir", "2b", 0, 0, 0.5]], "relaxed_in": "r²SCAN", "starting_structure": "a calculated one from the Alexandria database"}, "ground_state": {"method": "r²SCAN", "program": "our DFT code", "energy_above_hull_meV_per_atom": 47, "magnetic_order": "ferrimagnetic"}, "notes_on_the_results": {"notes": ["Within 1.5 eV of the Fermi level the density of states, per eV and atom and averaged over about 0.1 eV, is highest (1.94) at +0.95 eV. Within 1.5 eV of the Fermi level it is lowest (0.45) at −0.35 eV."]}, "run_times": {"this_property": ["Our DFT code, r²SCAN single point with density of states (8 atoms, 9×9×9 k-mesh, 17×17×17 k-mesh for the density of states, spin-polarised): 44 s on 16 vCPUs (Intel Xeon)."]}}